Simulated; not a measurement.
{"formula": "Cs2WS4", "space_group": "Pnma", "property": "refractive index and optical absorption", "method": {"name": "r²SCAN+rVV10 by independent particles, moved to HSE06's gap, without excitons, local fields, phonons or spin–orbit coupling", "program": "dft", "known_error": "In our tests on 54 crystals with direct gaps over 1.2 eV, it missed the refractive index measured below the gap by 3% on average, while Abbe numbers were about a quarter too high, and absorption near the edge was often only half the measured."}, "notes": ["If p, d or f levels of W form a band edge, spin–orbit coupling mixes them, which can brighten a weak or forbidden transition, though not one that parity forbids, and can shrink the spread between polarisations.", "The onsets share the error of HSE06's gap. In our tests on 150 semiconductors to which it gave 1 to 4 eV, HSE06 missed the measured gap by 0.3 eV on average, and was up to about 1 eV too narrow in ionic ones.", "The remaining notes are on the crystal's structure and ground state.", "The gap in r²SCAN+rVV10 is typically 20 to 30% too narrow, by our tests."], "structure": {"cell": {"a": 10.023, "b": 7.22, "c": 12.746}, "sites": [["Cs", "4c", 0.0371, 0.25, 0.1687], ["Cs", "4c", 0.3409, 0.25, 0.8964], ["W", "4c", 0.2512, 0.25, 0.5784], ["S", "4c", 0.2085, 0.25, 0.4098], ["S", "4c", 0.4677, 0.25, 0.6066], ["S", "8d", 0.1618, 0.0034, 0.6492]], "relaxed_in": "r²SCAN+rVV10", "starting_structure": "a measured one from the Crystallography Open Database"}, "values": {"refractive_index_at_long_wavelengths": 2.16, "electronic_permittivity": 4.65, "refractive_index_at_589_nm": 2.32, "refractive_index_at_589_nm_by_polarisation": {"along a": 2.3, "along b": 2.32, "along c": 2.32}, "birefringence_at_long_wavelengths": 0.012, "birefringence_at_589_nm": 0.022, "abbe_number": 8.2, "onset_of_direct_absorption_at_1_per_μm_eV": 3.08, "onset_above_band_gap_eV": 0.08, "onset_of_direct_absorption_at_10_per_μm_eV": 3.24, "direct_absorption_at_589_nm_per_μm": 0, "efficiency_of_an_ideal_solar_cell_0.5_μm_thick_by_direct_absorption_percent": 3.8}, "ground_state": {"method": "r²SCAN+rVV10", "program": "dft", "energy_above_hull_meV_per_atom": 0, "magnetic_order": "none"}, "notes_on_the_results": {"notes": ["Every transition is moved up by 0.60 eV, which makes the least direct gap 3.00 eV, as in HSE06. That is also its band gap.", "The transition across r²SCAN+rVV10's least direct gap, at Γ, is weak: its Kane energy 2|p|²/m is 0.36 eV, as a mean over polarisations (0.00 along a, 1.1 along b and 0.00 along c). That is summed over the 2 transitions within about 0.03 eV of the lowest. The first transition at that point whose mean Kane energy is 1 eV or more lies 0.37 eV higher.", "Some polarisation reaches 1 per μm at 3.04 eV, and at 3.19 eV all of them do, a spread of 0.15 eV. By axis, it is first reached at 3.19 eV along a, 3.04 eV along b and 3.09 eV along c.", "Up to 10 eV, the mean ε₂, smoothed, has peaks of 6.1 at 3.6 eV, 7.5 at 4.8 eV, 3.4 at 6.0 eV and 6.0 at 7.4 eV.", "Sunlight (AM1.5G) offers 1.8 mA/cm² above the band gap of 3.00 eV, of which a film 500 nm thick on a mirror, with no reflection at its front, absorbs 1.5. With only the radiative loss of a perfect absorber with that gap, a film's efficiency would be 3.8%."]}, "run_times": {"this_property": ["HSE06 single point with band energies (28 atoms, 8 k-points, bands at 4 k-points): 41 s on 32 vCPUs (AMD EPYC).", "r²SCAN+rVV10 single point with independent-particle optics, 2 runs (28 atoms, 24 k-points): 38 s (1 k-point for the optics, 75 empty bands) and 9.5 min (178 empty bands) on 16 vCPUs (AMD EPYC).", "Together these used 3.1 vCPU-hours."]}}